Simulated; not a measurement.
{"formula": "C10H21NO3", "space_group": "P2_1", "property": "relaxed structure and formation energy", "method": {"name": "r²SCAN+rVV10", "program": "dft", "known_error": "On molecular and organic crystals with hydrogen in our tests, none with a Hubbard U, it put 14 formation energies 0.1 eV per atom below their measured enthalpies, and made volumes 5% too small, on average. Its competing phases and elements may have used any of our builds. Put on one zero, their energies agreed within 0.13 meV per atom in nine of ten, but about one magnetic run in fifty ended in another state."}, "notes": ["The hull is built from a list of measured and predicted phases of these elements, in the same method. Most of those were relaxed by a learned potential and then loosely by DFT, which in a few left the potential's cell as it was.", "The formation energy leaves out zero-point energy, which matters with so much hydrogen.", "The cohesive energy is relative to free atoms, and not to free molecules.", "An organic compound can lie far above the hull and still keep, since its bonds change only over high barriers.", "The groups are judged by their atoms' distances, and leave out bonds to metals.", "A label such as C1 counts that element's sites, in the structure's order.", "The formation energy is relative to graphite, H₂ molecules, O₂ molecules and N₂ molecules.", "Our list of phases has no other structure of this formula, so none was compared.", "In a crystal of molecules, the gap in r²SCAN+rVV10 was typically 35 to 45% narrower than by G₀W₀ in our tests."], "structure": {"cell": {"a": 8.648, "b": 7.829, "c": 8.504, "beta": 115.33}, "sites": [["C", "2a", 0.0005, 0, 0.1781], ["C", "2a", 0.0584, 0.5886, 0.6941], ["C", "2a", 0.0841, 0.0501, 0.4891], ["C", "2a", 0.1138, 0.3433, 0.8907], ["C", "2a", 0.1973, 0.9171, 0.4604], ["C", "2a", 0.2356, 0.5101, 0.7349], ["C", "2a", 0.2566, 0.9004, 0.0358], ["C", "2a", 0.2589, 0.8303, 0.203], ["C", "2a", 0.2851, 0.4102, 0.9048], ["C", "2a", 0.4369, 0.7723, 0.3283], ["H", "2a", 0.0066, 0.5816, 0.9283], ["H", "2a", 0.0318, 1.0032, 0.5773], ["H", "2a", 0.0678, 0.726, 0.7154], ["H", "2a", 0.0705, 0.2384, 0.7966], ["H", "2a", 0.1207, 0.2978, 0.0145], ["H", "2a", 0.1286, 0.9386, 0.9432], ["H", "2a", 0.1587, 0.1651, 0.5449], ["H", "2a", 0.148, 0.7873, 0.4501], ["H", "2a", 0.173, 0.721, 0.1773], ["H", "2a", 0.1905, 0.3214, 0.295], ["H", "2a", 0.2243, 0.4232, 0.6299], ["H", "2a", 0.259, 0.5049, 0.3567], ["H", "2a", 0.3008, 0.8008, -0.0251], ["H", "2a", 0.3308, 0.9177, 0.5545], ["H", "2a", 0.3301, 0.6063, 0.7422], ["H", "2a", 0.3423, 0.0098, 0.0635], ["H", "2a", 0.3421, 0.4946, 1.0181], ["H", "2a", 0.3769, 0.3078, 0.9226], ["H", "2a", 0.4537, 0.1359, 0.4531], ["H", "2a", 0.4946, 0.7109, 0.2498], ["H", "2a", 0.5162, 0.8834, 0.3917], ["O", "2a", 0.1538, 0.4406, 0.2926], ["O", "2a", 0.2757, 0.1179, 0.3008], ["O", "2a", 0.4274, 0.6567, 0.4512], ["N", "2a", 0.1895, 0.9655, 0.2852]], "relaxed_in": "r²SCAN+rVV10", "before_relaxation": {"source": "a measured one from the Crystallography Open Database", "space_group": "P2_1", "cell": {"a": 8.882, "b": 8.045, "c": 8.915, "beta": 116.86}, "sites": [["C", "2a", 0.0005, 0, 0.1838], ["C", "2a", 0.057, 0.5791, 0.694], ["C", "2a", 0.0818, 0.0386, 0.4829], ["C", "2a", 0.1144, 0.3501, 0.8919], ["C", "2a", 0.1936, 0.9111, 0.456], ["C", "2a", 0.23, 0.5022, 0.739], ["C", "2a", 0.2512, 0.9061, 0.0523], ["C", "2a", 0.255, 0.8349, 0.2111], ["C", "2a", 0.2808, 0.4116, 0.9044], ["C", "2a", 0.432, 0.778, 0.333], ["H", "2a", 0.0136, 0.5793, 0.9051], ["H", "2a", 0.0335, 0.9929, 0.5523], ["H", "2a", 0.0676, 0.6998, 0.7106], ["H", "2a", 0.074, 0.2537, 0.819], ["H", "2a", 0.1239, 0.3223, 0.0017], ["H", "2a", 0.1373, 0.9346, 0.9749], ["H", "2a", 0.1458, 0.1375, 0.5369], ["H", "2a", 0.1499, 0.7995, 0.4499], ["H", "2a", 0.1805, 0.7377, 0.1799], ["H", "2a", 0.2, 0.3304, 0.305], ["H", "2a", 0.2228, 0.4252, 0.6522], ["H", "2a", 0.248, 0.4974, 0.353], ["H", "2a", 0.2934, 0.825, 0.0018], ["H", "2a", 0.3081, 0.9158, 0.5457], ["H", "2a", 0.3117, 0.5879, 0.7514], ["H", "2a", 0.3206, 0.0038, 0.0795], ["H", "2a", 0.336, 0.4863, 0.9991], ["H", "2a", 0.3559, 0.3195, 0.9162], ["H", "2a", 0.459, 0.1394, 0.474], ["H", "2a", 0.4863, 0.7286, 0.2707], ["H", "2a", 0.4985, 0.8732, 0.394], ["O", "2a", 0.1567, 0.4355, 0.2951], ["O", "2a", 0.2735, 0.1119, 0.3133], ["O", "2a", 0.4259, 0.6611, 0.4477], ["N", "2a", 0.1867, 0.9622, 0.2905]]}}, "values": {"formation_energy_eV_per_atom": -0.274, "energy_above_hull_meV_per_atom": 155, "cohesive_energy_eV_per_atom": 4.26, "band_gap_eV": 5.42, "gap_is_direct": true, "least_direct_gap_eV": 5.42, "density_g_per_cm3": 1.3, "volume_Å3_per_atom": 7.43, "magnetic_order": "none", "covalent_groups_of_non_metals_per_formula_unit": {"C10H19NO2": 1, "H2O": 1}, "dimensions_of_bonding": 0, "is_polar": true, "nearest_neighbours_Å": {"H–O": 0.98, "C–H": 1.09, "O–N": 1.38}, "neighbours": {"C1 and C8": "1 H at 1.09 Å, 1 N at 1.52 to 1.53 Å and 2 C at 1.52 to 1.55 Å", "C2": "1 H at 1.09 Å and 3 C at 1.55 Å", "C3, C4, C6 and C9": "2 H at 1.09 to 1.10 Å (106 to 109° apart) and 2 C at 1.52 to 1.55 Å (C–C–C 102 to 105°)", "C5": "2 H at 1.09 Å (109° apart), 1 N at 1.51 Å and 1 C at 1.52 Å (N–C–C 103°)", "C7": "3 H at 1.09 Å and 1 C at 1.52 Å", "C10": "2 H at 1.10 Å (107° apart), 1 O at 1.41 Å and 1 C at 1.52 Å (O–C–C 110°)", "H1, H2, H3, H4, H5, H6, H7, H8, H9, H11, H13, H14, H15, H16, H17, H18, H20 and H21": "1 C at 1.09 to 1.10 Å", "H10 and H19": "1 O at 0.98 to 1.01 Å, facing 1 O at 1.54 to 1.75 Å (O–H···O 174 to 175°)", "H12": "1 O at 0.98 Å, facing 1 O at 1.78 Å (O–H···O 169°)", "O1": "2 H at 0.98 Å (105° apart)", "O2": "1 N at 1.38 Å", "O3": "1 H at 1.01 Å and 1 C at 1.41 Å", "N": "1 O at 1.38 Å and 3 C (1 at 1.51, 1 at 1.52 and 1 at 1.53 Å)"}, "lowest_mixture_of_other_formulas": [{"formula": "CH4", "space_group": "I-43m", "share_of_atoms": 0.429, "formation_energy_eV_per_atom": -0.258, "structure_is_from": "the Materials Project"}, {"formula": "NH3·H2O", "space_group": "Pbca", "share_of_atoms": 0.2, "formation_energy_eV_per_atom": -0.675}, {"formula": "C", "share_of_atoms": 0.2}, {"formula": "H2O", "space_group": "R-3", "share_of_atoms": 0.171, "formation_energy_eV_per_atom": -1.067, "structure_is_from": "the Materials Project"}], "energy_above_that_mixture_meV_per_atom": 155}, "measured": ["Measured at an unlisted temperature: a = 8.882 Å, b = 8.045 Å, c = 8.915 Å and β = 116.86° (Aurich et al., European Journal of Organic Chemistry, 1999; COD 1100553). The relaxed volume is 8.4% smaller. In the measured cell, the relaxed fractional coordinates put every atom but H within 0.19 Å of its measured place, and every H within 0.35 Å. A measured place of H is often rough, above all where it was found with X-rays, which hardly see H and put it too near the atom that it is bonded to."], "notes_on_the_results": {"notes": ["DFT reaches this structure both by itself and after a learned potential has taken the relaxation's first steps. No distortion of lower symmetry was looked for, except any that an order of spins or orbitals brings, so the crystal may be unstable against one.", "Its volume ends 8% smaller than in the measured structure from which it began. The calculation leaves out thermal and zero-point expansion.", "The strongest bonds, judged by their lengths, form separate C₁₀H₁₉O₂N and H₂O groups, and the shortest contact between those is H–O at 1.54 Å. That joins two of one kind of part, and not parts of different kinds. Between atoms other than H it is O–O at 2.55 Å.", "No moments survive from a start with parallel spins.", "The band gap is direct, at Γ. The valence bands are as high at the zone-boundary point k = (0, 0, 0.5), to within 0.01 eV. Here k is in the reciprocal axes of the conventional cell."]}, "run_times": {"relaxation_and_ground_state": ["The learned potential PET-MAD, first guess at the structure, which DFT may not use (70 atoms): 52 s on 4 vCPUs (AMD EPYC).", "r²SCAN+rVV10 single point, 2 runs (70 atoms, 16 k-points, spin-polarised): 14 to 18 s each on 16 vCPUs (AMD EPYC).", "r²SCAN+rVV10 relaxation, 4 runs (70 atoms): from 24 s (16 k-points, 9 steps) to 33 s (16 k-points, 11 steps) on 16 vCPUs (AMD EPYC), summing to 1.8 min.", "r²SCAN+rVV10 single point with band energies, 2 runs (70 atoms, 3×3×3 k-mesh): 17 s (bands at 20 k-points) and 34 s (bands at 74 k-points) on 16 vCPUs (AMD EPYC).", "Together these used 55 vCPU-minutes."]}}